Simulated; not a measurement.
{"formula": "NH4CaBr3", "space_group": "P2_1", "property": "refractive index and optical absorption", "method": {"name": "r²SCAN+rVV10 by independent particles, moved to HSE06's gap, without excitons, local fields, phonons or spin–orbit coupling", "program": "dft", "known_error": "In our tests on 54 crystals with direct gaps over 1.2 eV, it missed the refractive index measured below the gap by 3% on average, while Abbe numbers were about a quarter too high, and absorption near the edge was often only half the measured."}, "notes": ["Local fields would lower the index and the absorption most for light polarised perpendicular to its layers. In our tests on four layered semiconductors, that index less the one within the layers was 0.2 to 0.6 too high, so a large birefringence may be half the real one, and a small one many times too small or of the wrong sign.", "The onsets rest on HSE06's gap, which is too narrow in such halides, and leave out excitons, which lower a real edge and so take back part of that error. In our tests on five, that gap lay from 1.5 eV under the measured edge of absorption to 0.3 above it.", "The remaining notes are on the crystal's structure and ground state.", "The gap in r²SCAN+rVV10 is typically 20 to 30% too narrow, by our tests."], "caution": "Some of these results are doubtful; see the notes after them.", "structure": {"cell": {"a": 4.244, "b": 10.803, "c": 7.364, "beta": 106.41}, "sites": [["Ca", "2a", 0.0059, 0, 0.4958], ["N", "2a", 0.2457, 0.7571, 0.0035], ["H", "2a", 0.0367, 0.7851, 0.903], ["H", "2a", 0.1833, 0.7175, 0.1156], ["H", "2a", 0.374, 0.6951, 0.9456], ["H", "2a", 0.386, 0.8337, 0.0527], ["Br", "2a", 0.0731, 0.2489, 0.6291], ["Br", "2a", 0.3635, 0.4488, 0.2365], ["Br", "2a", 0.373, 0.0521, 0.224]], "relaxed_in": "r²SCAN+rVV10", "starting_structure": "a calculated one from the Alexandria database"}, "values": {"refractive_index_at_long_wavelengths": 1.75, "electronic_permittivity": 3.07, "refractive_index_at_589_nm": 1.78, "refractive_index_at_589_nm_by_polarisation": {"at 51° from c": 1.77, "along b": 1.79, "at 35° from a": 1.79}, "birefringence_at_long_wavelengths": 0.022, "birefringence_at_589_nm": 0.024, "abbe_number": 36, "onset_of_direct_absorption_at_1_per_μm_eV": 5.73, "onset_above_band_gap_eV": 0.07, "onset_of_direct_absorption_at_10_per_μm_eV": 6.51, "direct_absorption_at_589_nm_per_μm": 0, "efficiency_of_an_ideal_solar_cell_0.5_μm_thick_by_direct_absorption_percent": 0.0}, "ground_state": {"method": "r²SCAN+rVV10", "program": "dft", "energy_above_hull_meV_per_atom": 0, "magnetic_order": "none"}, "notes_on_the_results": {"notes": ["Every transition is moved up by 0.63 eV, which makes the least direct gap 5.66 eV, as in HSE06. That is also its band gap.", "The transition across r²SCAN+rVV10's least direct gap, at Γ, is allowed: its Kane energy 2|p|²/m is 2.52 eV, as a mean over polarisations. Another strong transition lies only 0.09 eV higher, and isn't counted.", "Some polarisation reaches 1 per μm at 5.68 eV, and at 5.80 eV all of them do, a spread of 0.12 eV. The first polarisation lies at 4° from a and the last nearly perpendicular to the ab plane, 89° apart.", "Up to 13 eV, the mean ε₂, smoothed by 0.1 eV, has peaks of 4.9 at 7.2 eV and 5.4 at 8.8 eV.", "Spin–orbit coupling, which is left out, narrows the least direct gap by 0.14 eV, and may move the onsets by as much."]}, "run_times": {"this_property": ["HSE06 single point with band energies (18 atoms, 20 k-points, bands at 8 k-points): 17 s on 16 vCPUs (AMD EPYC).", "r²SCAN+rVV10 single point with independent-particle optics (18 atoms, 56 k-points, 115 bands, k·p interpolation between the k-points): 60 s on 4 vCPUs (AMD EPYC).", "r²SCAN+rVV10 single point with independent-particle optics (18 atoms, 56 k-points, 1 k-point for the optics, 49 empty bands): 31 s on 4 vCPUs (AMD EPYC).", "Together these used 11 vCPU-minutes."]}}